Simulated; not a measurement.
{"formula": "H2O", "space_group": "C222_1", "property": "relaxed structure and formation energy", "method": {"name": "r²SCAN+rVV10", "program": "dft", "known_error": "On molecular and organic crystals with hydrogen in our tests, none with a Hubbard U, it put 14 formation energies 0.1 eV per atom below their measured enthalpies, and made volumes 5% too small, on average. Its competing phases and elements may have used any of our builds. Put on one zero, their energies agreed within 0.13 meV per atom in nine of ten, but about one magnetic run in fifty ended in another state."}, "notes": ["The hull is built from a list of measured and predicted phases of these elements, in the same method. Most of those were relaxed by a learned potential and then loosely by DFT, which in a few left the potential's cell as it was.", "The formation energy leaves out zero-point energy, which matters with so much hydrogen.", "A label such as H1 counts that element's sites, in the structure's order.", "The formation energy is relative to H₂ molecules and O₂ molecules.", "The gap in r²SCAN+rVV10 is typically 20 to 30% too narrow, by our tests."], "caution": "Some of these results are doubtful; see the notes after them.", "structure": {"cell": {"a": 4.397, "b": 7.119, "c": 6.541}, "sites": [["H", "4a", -0.0162, 0, 0], ["H", "4b", 0, 0.1587, 0.25], ["H", "8c", 0.1957, 0.2246, 0.4793], ["O", "8c", -0.0101, 0.1581, 0.0658]], "relaxed_in": "r²SCAN+rVV10", "before_relaxation": {"source": "a calculated one from the Materials Project", "space_group": "C222_1", "cell": {"a": 4.149, "b": 7.548, "c": 6.269}, "sites": [["H", "4a", 0.13, 0, 0], ["H", "4b", 0, 0.144, 0.25], ["H", "8c", 0.0313, 0.2215, 0.5067], ["O", "8c", 0.1267, 0.1495, 0.0748]]}}, "values": {"formation_energy_eV_per_atom": -1.01, "energy_above_hull_meV_per_atom": 57, "cohesive_energy_eV_per_atom": 3.52, "band_gap_eV": 5.55, "gap_is_direct": false, "least_direct_gap_eV": 5.95, "density_g_per_cm3": 1.17, "volume_Å3_per_atom": 8.53, "magnetic_order": "none", "dimensions_of_bonding": 1, "is_polar": false, "nearest_neighbours_Å": {"H–O": 0.99}, "neighbours": {"H1": "2 O at 1.21 Å (177° apart)", "H2": "2 O at 1.21 Å (180° apart)", "H3": "1 O at 0.99 Å, facing 1 O at 1.71 Å (O–H···O 178°)", "O": "3 H (1 at 0.99 and 2 at 1.21 Å)"}, "lowest_mixture_of_other_formulas": [{"formula": "H3O2", "space_group": "C2/c", "share_of_atoms": 0.833, "formation_energy_eV_per_atom": -0.864, "structure_is_from": "the Materials Project"}, {"formula": "H2", "space_group": "I4/mmm", "share_of_atoms": 0.167, "formation_energy_eV_per_atom": -0.004, "structure_is_from": "the Materials Project"}], "energy_above_that_mixture_meV_per_atom": -289}, "measured": ["Measured on H2O (hexagonal, P63/mmc): cohesive energy 3.3365 eV per atom (0 K).", "Measured on H2O (ice, P63/mmc): cohesive energy 977.22 kJ/mol, or 3.3761 eV per atom (270 K, enthalpy of atomisation from thermochemical data).", "Measured on H2O (ice, P63/mmc): density 0.9 g/cm³ (273 K).", "Measured on H2O (ice, P63/mmc): density 920 kg/m³, or 0.92 g/cm³ (solid).", "Measured on H2O (ice, P63/mmc): density 0.9168 g/cm³ (273 K, pure, air-free ice).", "Measured on H2O (ice, P63/mmc): formation enthalpy -292.72 kJ/mol (298 K).", "Measured on H2O (ice, P63/mmc): formation enthalpy -70.4 kcal/mol (273 K, at 0 C, from gaseous H2 and O2).", "Measured on H2O (ice I (hexagonal), P63/mmc): formation enthalpy -292.72 kJ/mol (273 K).", "Measured on H2O (ice, P63/mmc): optical gap 7.4 eV (ultraviolet absorption edge).", "Measured: volume 8.13 Å³/atom (diffraction)."], "notes_on_the_results": {"notes": ["DFT reaches this structure both by itself and after a learned potential has taken the relaxation's first steps. No distortion of lower symmetry was looked for, except any that an order of spins or orbitals brings, so the crystal may be unstable against one.", "The crystal's relaxation moved far from the starting structure.", "The strongest bonds, judged by their lengths, form chains, and the shortest contact between those is H–O at 1.71 Å. Between atoms other than H it is O–O at 2.70 Å.", "The crystal lies 57 meV per atom above another structure of this formula, one from the Materials Project in space group R-3, made of separate H₂O molecules. That structure has a formation energy of −1.067 eV per atom and 7.7 Å³ per atom, and is listed with 36 atoms in its primitive cell. On its own mesh of k-points, that structure's gap is 6.1 eV in r²SCAN+rVV10.", "No moments survive from a start with parallel spins.", "The band gap is indirect, from the zone-boundary point k = (0, 1, 0) to Γ. The least direct gap lies at Γ. Here k is in the reciprocal axes of the conventional cell."]}, "run_times": {"relaxation_and_ground_state": ["r²SCAN+rVV10 single point, 2 runs (12 atoms, spin-polarised): 4 s (96 k-points) and 8 s (108 k-points) on 4 vCPUs (Intel Xeon).", "r²SCAN+rVV10 relaxation, 4 runs (12 atoms): from 6 s (72 k-points, 8 steps) to 12 s (96 k-points, 8 steps) on 4 vCPUs, summing to 37 s.", "r²SCAN+rVV10 single point with band energies (12 atoms, 96 k-points, bands at 98 k-points): 4 s on one H100 GPU.", "r²SCAN+rVV10 single point with band energies (12 atoms, 96 k-points, bands at 8 k-points): 6 s on 4 vCPUs (Intel Xeon Platinum 8488C).", "Together these used 3.7 vCPU-minutes and 4 s of an H100."]}}